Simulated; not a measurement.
{"formula": "KLaTeSe", "space_group": "R3m", "property": "relaxed structure and formation energy", "method": {"name": "r²SCAN+rVV10", "program": "dft"}, "notes": ["A learned potential took the relaxation's first steps, and DFT finished it. No distortion of lower symmetry was looked for, except any that an order of spins or orbitals brings, so the crystal may be unstable against one.", "The values with spin–orbit coupling rest on a further run, with no atom moved. All the others leave it out.", "The hull is built from a list of measured and predicted phases of these elements, in the same method. Most of those were relaxed by a learned potential and then loosely by DFT, which in a few left the potential's cell as it was.", "Our list of phases has no other structure of this formula, so none was compared.", "The gap in r²SCAN+rVV10 is typically 20 to 30% too narrow, by our tests.", "With spin–orbit coupling a gap in r²SCAN+rVV10 is usually too narrow, so it needn't be nearer the real one than the gap without."], "structure": {"cell": {"a": 4.542, "c": 23.478}, "sites": [["K", "3a", 0, 0, 0], ["La", "3a", 0, 0, 0.4899], ["Te", "3a", 0, 0, 0.2363], ["Se", "3a", 0, 0, 0.7576]], "relaxed_in": "r²SCAN+rVV10", "before_relaxation": {"source": "a calculated one from the Alexandria database", "space_group": "R3m", "cell": {"a": 4.572, "c": 23.888}, "sites": [["K", "3a", 0, 0, 0], ["La", "3a", 0, 0, 0.4903], ["Te", "3a", 0, 0, 0.2353], ["Se", "3a", 0, 0, 0.7596]]}}, "values": {"formation_energy_eV_per_atom": -1.91, "energy_above_hull_meV_per_atom": 11, "cohesive_energy_eV_per_atom": 4.5, "band_gap_eV": 2.04, "gap_is_direct": false, "least_direct_gap_eV": 2.51, "density_g_per_cm3": 4.57, "volume_Å3_per_atom": 34.95, "magnetic_order": "none", "formation_energy_with_spin_orbit_eV_per_atom": -1.907, "band_gap_with_spin_orbit_eV": 1.82, "least_direct_gap_with_spin_orbit_eV": 2.38, "dimensions_of_bonding": 3, "is_polar": true, "nearest_neighbours_Å": {"La–Se": 3.04, "La–Te": 3.22, "K–Se": 3.38}, "neighbours": {"K": "3 Se at 3.38 Å and 3 Te at 3.47 Å [KSe₃Te₃ octahedron, angles 82 to 97°]", "La": "3 Se at 3.04 Å and 3 Te at 3.22 Å [LaSe₃Te₃ octahedron, angles 87 to 97°]", "Te": "3 La at 3.22 Å and 3 K at 3.47 Å", "Se": "3 La at 3.04 Å and 3 K at 3.38 Å"}, "lowest_mixture_of_other_formulas": [{"formula": "KLaSe2", "space_group": "R-3m", "share_of_atoms": 0.5, "formation_energy_eV_per_atom": -2.097, "structure_is_by_analogy": true}, {"formula": "KLaTe2", "space_group": "R-3m", "share_of_atoms": 0.5, "formation_energy_eV_per_atom": -1.745, "structure_is_from": "the Materials Project"}], "energy_above_that_mixture_meV_per_atom": 11}, "notes_on_the_results": {"notes": ["Through its 3 Te and 3 Se, La shares edges with 6 La. That count leaves out K.", "The formation energy is relative to bcc K, double hcp La, trigonal Te and trigonal Se.", "No moments survive from a start with parallel spins.", "The band gap is indirect, from Γ to the zone-boundary point k = (0, 0.5, 1). The least direct gap lies at the zone-boundary point k = (0, 0.5, 1). Here k is in the reciprocal axes of the conventional cell."], "on_the_method": {"known_error": "On compounds with a large volume per atom in our tests, it missed measured formation enthalpies by 0.06 eV per atom and volumes by 1.7% on average. Its competing phases and elements may have used any of our builds. Put on one zero, their energies agreed within 0.13 meV per atom in nine of ten, but about one magnetic run in fifty ended in another state."}}, "run_times": {"relaxation_and_ground_state": ["The learned potential PET-MAD, first guess at the structure, which DFT may not use (4 atoms): 16 s on 4 vCPUs (AMD EPYC).", "r²SCAN+rVV10 single point, 3 runs (4 atoms): from 5 s (49 k-points) to 8 s (256 k-points) on 4 vCPUs (Intel Xeon), summing to 21 s.", "r²SCAN+rVV10 relaxation (4 atoms, 64 k-points, 6 steps): 11 s on 4 vCPUs (Intel Xeon).", "r²SCAN+rVV10 single point with band energies, 2 runs (4 atoms, 64 k-points): 7 s (bands at 8 k-points) and 9 s (bands at 50 k-points) on 4 vCPUs (Intel Xeon).", "r²SCAN+rVV10+SOC single point with band energies (4 atoms, 49 k-points, bands at 9 k-points): 11 s on 4 vCPUs (Intel Xeon).", "r²SCAN+rVV10+SOC single point with band energies (4 atoms, 49 k-points, with a search for the band edges over many further k-points): 23 s on 16 vCPUs (Intel Xeon).", "Together these used 11 vCPU-minutes."]}}